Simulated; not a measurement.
{"formula": "Ca8Sb5Te", "space_group": "I-4", "property": "surface energy and work function", "of": {"face": "(1 0 1)", "terminations": ["Ca, with Te at 0.15 Å beneath it as cut", "Sb, with Ca at 0.72 Å and Sb at 0.85 Å beneath it as cut"]}, "method": {"name": "r²SCAN+rVV10 on a slab", "program": "dft", "known_error": "In our r²SCAN tests, work functions were 0.2 eV too low on average and up to 0.7 (37 faces of 16 crystals), and five elements' mean surface energies within 21% of measurement; compounds' are untested."}, "notes": ["The surface stress is rough: in our test on one face of a metal, it went from 0.8 to 1.9 N/m with the mesh and the thickness.", "The slab's two sides differ, so its energy and stress are their means, and any pair of numbers is in the order of the terminations.", "The slab is bare and stoichiometric. A learned potential (PET-OMat) chose its cut and starting positions, from which r²SCAN+rVV10 relaxed it, with its middle held. A reconstruction may have been missed, and no other thickness was tried.", "The values leave out spin–orbit coupling."], "caution": "Some of these results are doubtful; see the notes after them.", "structure": {"cell": {"a": 9.424, "c": 9.438}, "sites": [["Ca", "8g", 0.0729, 0.1736, 0.3004], ["Ca", "8g", 0.0758, 0.3226, 0.9436], ["Sb", "2a", 0, 0, 0], ["Sb", "8g", 0.1275, 0.2511, 0.622], ["Te", "2c", 0, 0.5, 0.25]], "relaxed_in": "r²SCAN+rVV10", "starting_structure": "a calculated one from the Alexandria database", "slab": {"atoms": 28, "thickness_A": 13.3, "surface_cell": {"a": 8.17, "b": 8.17, "gamma": 70.5}}}, "values": {"mean_surface_energy_J_per_m2": 0.87, "work_function_eV": [2.57, 4.58], "mean_tensile_surface_stress_averaged_over_directions_N_per_m": 0.2, "outer_atoms_move_out_from_slab_middle_A": [{"Ca": -0.18}, {"Sb": 0.23}]}, "ground_state": {"method": "r²SCAN+rVV10", "program": "dft", "energy_above_hull_meV_per_atom": 12, "magnetic_order": "none"}, "notes_on_the_results": {"notes": ["Relaxing forms new Sb–Sb bonds of 3.00 Å.", "It moves Sb atoms by up to 1.2 Å, so the values are of a face that has rearranged, and may no longer end as it was cut.", "The slab has a gap of 0.11 eV, at whose middle the Fermi level is taken.", "The cut breaks 14.3 Ca–Sb (3.16 to 3.38 Å), 6.4 Ca–Ca (3.58 to 3.65 Å) and 4.8 Ca–Te (3.19 to 3.42 Å) bonds per nm², for the two new faces together.", "Another cut of this face gives 0.88 J/m², as the mean of its two sides.", "The remaining notes are on the crystal's structure and ground state.", "The ground state's Fermi level lies about 0.5 eV below a gap of about 1.4 eV, with 1 hole between them for every 14 atoms."]}, "run_times": {"this_property": ["The learned potential PET-OMat, first guess at the structure, which DFT may not use (14 atoms): 10 s on 4 vCPUs (AMD EPYC).", "The learned potential PET-OMat, screening and relaxations of candidate slabs, 4 runs (at most 112 atoms): from 52 s (1 face) to 4.3 min (13 faces) on 16 vCPUs, summing to 8.3 min.", "r²SCAN+rVV10 relaxation in a fixed cell, 6 runs (cell with vacuum): from 78 s (28 atoms, 25 k-points, 4 steps) to 3.7 min (28 atoms, 25 k-points, 5 steps) on 16 vCPUs, summing to 13 min.", "r²SCAN+rVV10 single point, 10 runs: from 70 s (14 atoms, 490 k-points) to 4.9 min (56 atoms, 28 k-points, cell with vacuum) on 16 vCPUs, summing to 23 min.", "r²SCAN+rVV10 single point with band energies, 2 runs (28 atoms, 49 k-points, bands at 20 k-points, cell with vacuum): 96 s to 3.2 min each on 16 vCPUs.", "Together these used 13 vCPU-hours.", "These runs were for 6 cuts of its faces together."]}}